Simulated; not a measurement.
{"formula": "CeCu2Si2", "space_group": "I4/mmm", "property": "the elastic constants, and the bulk, shear and Young's moduli", "method": {"name": "small strains, starting from the crystal as relaxed in rev-vdW-DF2", "program": "VASP 6.6.1", "run_in": "rev-vdW-DF2", "as_run": ["VASP strained the relaxed crystal, in rev-vdW-DF2."], "in_general": "The cell is strained slightly along each independent direction, its atoms are relaxed, and the elastic constants are read from the stresses, in the ground state's own method and magnetic order. The moduli are Hill's means for a dense polycrystal at 0 K. They say how a perfect crystal gives at first, and nothing of when it yields or breaks. Our DFT code, VASP or ABINIT gives the forces and stresses, and our own scripts fit the constants to them. Outside our DFT code they also relax the atoms, and they correct VASP's stress for its cutoff."}, "notes": ["VASP strained the relaxed crystal, in rev-vdW-DF2."], "values": {"bulk_modulus_in_GPa": 117, "shear_modulus_in_GPa": 75, "Young's_modulus_in_GPa": 185}, "structure": {"cell": {"a": 4.076, "c": 9.777}, "sites": [["Ce", "2a", 0, 0, 0], ["Cu", "4d", 0, 0.5, 0.25], ["Si", "4e", 0, 0, 0.3791]], "relaxed_in": "rev-vdW-DF2", "starting_structure": "a measured one from the Crystallography Open Database"}, "notes_on_the_results": {"notes": ["Elastic constants in GPa (atoms relaxed under strains of about 2%, x along a and y in the plane of a and b): C₁₁ = 212, C₁₂ = 52.5, C₁₃ = 83.6, C₃₃ = 192, C₄₄ = 91.5, C₆₆ = 68.0.", "A polycrystal, by Hill's mean: bulk modulus 117 GPa, shear modulus 75.0 GPa, Young's modulus 185 GPa, Poisson's ratio 0.24."]}, "run_times": {"this_calculation": ["The learned potential PET-OMat, finite-difference Hessian to precondition DFT's relaxation, 5 runs (10 atoms): 8 s each on 4 vCPUs (Intel Xeon), summing to 40 s.", "VASP, rev-vdW-DF2 relaxation in a fixed cell for the elastic constants, 5 runs (10 atoms, 1,176 k-points, spin-polarised): from 10 min (2 steps) to 83 min (3 steps) on 16 vCPUs, summing to 3.4 h.", "Together these used 55 vCPU-hours."]}}